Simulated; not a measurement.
{"formula": "SrCa2", "space_group": "P4/nmm", "property": "optical response and colour of a metal", "method": {"name": "r²SCAN", "program": "dft", "known_error": "In our tests on 21 metals, its reflectance near 633 nm missed the measured one by 4 percentage points in the median, but by 19 to 28 in copper, TiN and AuAl₂, and in an earlier test by 38 in VN."}, "notes": ["The spectrum is that of independent particles, without local fields or spin–orbit coupling. The free electrons' damping isn't calculated, but taken as 0.1 eV. The transitions between bands are smeared by 0.1 eV, and their lifetimes, which would smooth peaks and dips, are left out.", "A reflectance is a flat surface's at normal incidence, and the colour is that of its mirror reflection in daylight. They and ε are means over polarisations. The film is free-standing and has that mean ε, and the sunlight is AM1.5G. The sphere is far smaller than the wavelength, and a value for a range is a mean over photon energy.", "These are the figures of the magnetic order that is given, and can change much with that order. The plasma energy and colour can be far off if the moments are false.", "The lowest plasmon is taken as the first energy at which ε₁ rises through zero with an ε₂ under 2, or under 5 if that zero is sharp. The strongest peak of energy loss can lie far higher."], "caution": "The crystal's structure or ground state is in some doubt; see the notes after the results.", "structure": {"origin_choice": 2, "cell": {"a": 4.085, "c": 17.039}, "sites": [["Sr", "2c", 0.25, 0.25, 0.0955], ["Ca", "2c", 0.25, 0.25, 0.4234], ["Ca", "2c", 0.25, 0.25, 0.7311]], "relaxed_in": "r²SCAN", "starting_structure": "a calculated one from the Alexandria database"}, "values": {"unscreened_plasma_energy_of_free_electrons_eV": 3.49, "least_unscreened_plasma_energy_over_polarisations_eV": 3.26, "polarisation_of_plasmon_and_onset": "none, as they are those of the mean ε", "lowest_plasmon_eV": 4.09, "interband_onset_eV": null, "width_of_clear_window_above_plasmon_eV": 0.09, "reflectance_percent": {"450 nm": 65, "550 nm": 76, "633 nm": 73, "650 nm": 73}, "permittivity_at_633_nm": {"ε1": -8.3, "ε2": 5.0}, "interband_ε2": {"0.5 eV": 52, "0.75 eV": 28, "1 eV": 20, "1.25 eV": 12, "1.5 eV": 8.3, "2 eV": 4.5, "3 eV": 1.8, "5 eV": 2.4}, "plasmonic_quality_−ε1/ε2_at_633_nm": 1.7, "colour_CIELAB": {"L*": 89, "a*": -5, "b*": 8, "C*": 9}, "sunlight_absorbed_by_an_opaque_piece_percent": 26, "daylight_through_a_10_nm_film_percent": 64, "width_of_hyperbolic_range_eV": 0.0, "absorption_of_a_small_sphere_in_water_um2_per_um3": {"400 to 700 nm": 84, "700 to 1350 nm": 6.6}, "mean_interband_ε2_from_800_to_2500_nm": 22}, "ground_state": {"method": "r²SCAN", "program": "dft", "energy_above_hull_meV_per_atom": 19, "magnetic_order": "ferromagnetic", "kind_of_order_is_decided_in_this_method": false}, "notes_on_the_results": {"notes": ["The free electrons' plasma energy is 3.49 eV (3.6 across c and 3.3 along c). With the transitions between bands, the lowest plasmon lies at 4.09 eV, where the mean ε₁ rises through zero and ε₂, with the free electrons' part, is 0.87. By axis, the lowest plasmons are: 4.07 eV across c and 4.15 eV along c.", "Up to 8 eV, the mean ε₂ of the transitions between bands has a local peak of 3.1 at 5.5 eV. It is already over 1 at 0.3 eV, the lowest energy that is looked at, so no onset is given. But it falls under 1 higher up. Counting only energies below 5 eV, it stays there longest from 3.80 eV, and that stretch ends at 4.18 eV. It stays under 1 from the plasmon up to 4.18 eV, which is a clear window of 0.09 eV, less than the transitions are smeared by.", "At 633 nm, depending on the polarisation, it reflects 74% across c and 70% along c, a contrast of 4 points.", "Between 0.5 and 5 eV, a small sphere of it in water absorbs with its most prominent peak at 2.67 eV, where its cross-section for each volume is 173 μm² per μm³ and ε is −3.5 + 1.6i. The sphere's plasmon needs ε₁ near −3.5 and a small ε₂.", "From 5.40 eV to 5.49 eV, ε₁ is negative for one polarisation and positive for another, and that is the widest of several such stretches. But to count as hyperbolic it has to be larger in size than ε₂ in both, and no such range is 0.05 eV wide. Within that stretch it comes nearest at 5.47 eV, where ε is −0.13 + 2.7i across c and 0.20 + 3.7i along c.", "The remaining notes are on the crystal's structure and ground state.", "The magnetic order is undecided, since a rougher run with opposed spins, which are slight within the atomic spheres, ended near or below parallel spins and wasn't followed up. DFT often gives a metal weak moments that the real one lacks, so this one's may not be real."]}, "run_times": {"this_property": ["r²SCAN single point with independent-particle optics (6 atoms, 288 k-points, 136 bands, k·p interpolation between the k-points, spin-polarised): 3.1 min on 4 vCPUs (AMD EPYC)."]}}